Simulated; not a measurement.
{"molecule": "Bi(OtBu)", "what": "The cross section and rate for the ionisation of (tert-butoxo)bismuth by electrons, with its polarisability, in the gas", "formula": "C4H9BiO", "ligands": {"OtBu": "tert-butoxo"}, "about": "Each species is calculated as one molecule in vacuum, in its lowest form found. Molecules are chosen to fill series, and some have never been made.", "series": ["The ions of M(OtBu), in the gas", "The ions of BiX, in the gas", "The ions of Bi(OtBu)ₙ, in the gas"], "method": {"structure": "The lowest form found of the neutral, a triplet, from starts that the learned potential OrbMol-v2 proposed. It was relaxed in ωB97X-D3(BJ), in PySCF.", "cross_section": "The binary-encounter-Bethe (BEB) model of Kim and Rudd (Phys. Rev. A 50, 3954), a formula with no fitted constant, on the binding and kinetic energies of Hartree–Fock orbitals from PySCF 2.15.1. Those are in def2-TZVP. The level with the largest share (93%) of the orbital that ωB97X-D3(BJ)'s ion lacks is moved to ωB97M-V's vertical ionisation energy, as is any that lies above that, and the others keep Hartree–Fock's energies, which are often too deep. The rates depend strongly on those levels, so they're rougher than the peak. It's the total over all the ions that a collision gives, but leaves out excitation followed by autoionisation. Orbitals of like energies are listed together. Atoms beyond Ne have that basis uncontracted, and SBKJC core potentials, after Huo and Kim (Chem. Phys. Lett. 319, 576). Ionisation from those cores is left out.", "on_G₀W₀'s_levels": "The same sum, on ωB97X-D3(BJ)'s orbitals in that basis, with their binding energies from PySCF's G₀W₀ (density-fitted, by analytic continuation), and with no level moved. Each estimates a band of the photoelectron spectrum, without spin–orbit coupling, though beyond about 20 eV a real band often breaks up into satellites. Levels that DFT puts deeper than 40 eV only keep DFT's energies, and are marked so. A level's make-up is Löwdin's, in the free atoms' orbitals. Each spin has levels of its own, which only roughly stand for the ion's multiplets.", "dipole_and_polarisability": "ωB97M-V without its VV10 term, in PySCF, with all electrons in x2c-TZVPPall and diffuse functions. The polarisability is the electronic part alone, from the dipole in small static fields."}, "checks_against_measurements": ["On 13 measured peak cross sections of main-group molecules (etchants, CO2 and halides of Si, Ga, Ge and Sn), BEB on Hartree–Fock's levels is off by a mean of 1.54 Å² (20.6%), and it misses the limits that were set beforehand (20% in values, 50% in their differences, and 85% of those with the right sign). Its mean signed error is -9.8%, and its largest is 3.71 Å². Its differences between related molecules are 38% off, and 10 of the 11 that are clearly not zero have the right sign. On those 13, BEB on G₀W₀'s levels is off by 22.7%, and misses the limits too. On 7 more (alcohols, oxides of nitrogen and C2H2), which are too few to judge, the two are off by 12.5% and 20.6%, or 16.1% and 19.5% with a rough value for SiMe4.", "The rates, and the cross sections away from the peak, aren't checked.", "On 240 measured photoelectron bands up to 20 eV, of 50 small closed-shell molecules with no metal (matched in order), G₀W₀ is off by a mean of 0.24 eV (1.6%) and at most 1.0 eV, which passes the limit of 3% that was set beforehand. On 58 measured first bands of closed shells, many with heavy atoms, G₀W₀ is off by a mean of 0.15 eV (1.3%) and at most 0.5 eV, which passes the limit of 3% that was set beforehand. Radicals' aren't checked.", "On 16 measured polarisabilities (of hydrides, halides, three metallocenes and OsO4), ωB97M-V is off by a mean of 0.31 Å³ (3.6%), which passes the limit of 6% that was set beforehand, as do its trends. It had no case like this one, so this counts as unchecked."], "vertical_ionisation_energy_eV": {"ωB97M-V": 7.38, "PBE0-D3(BJ)": 7.35, "r²SCAN-D4": 7.34, "B2GP-PLYP-D3(BJ)": 7.24, "CCSD(T)": 7.29}, "Hartree–Fock_orbitals_[binding_eV,kinetic_eV,electrons]": [[8.1, 16.0, 1, "moved to the ionisation energy"], [8.3, 13.5, 1], [10.9, 45.5, 1], [11.1, 51.7, 1], [11.3, 45.5, 1], [11.6, 46.3, 1], [13.3, 34.8, 3], [13.5, 37.5, 1], [13.5, 42.0, 2], [13.8, 28.4, 2], [14.8, 27.7, 3], [15.0, 28.4, 1], [15.8, 24.0, 1], [16.4, 28.4, 2], [16.7, 30.9, 3], [17.9, 28.0, 1], [19.4, 34.2, 1], [20.5, 37.7, 1], [21.6, 22.7, 1], [25.3, 34.7, 4], [28.4, 41.1, 2], [35.3, 65.8, 2], [305.5, 435.9, 8], [558.3, 794.5, 2]], "BEB_cross_section_Å²": {"8 eV": 0.126, "10 eV": 0.807, "12 eV": 1.58, "15 eV": 3.18, "20 eV": 6.76, "30 eV": 11.9, "50 eV": 15.9, "70 eV": 16.7, "100 eV": 16.1, "200 eV": 12.6, "500 eV": 7.3, "1000 eV": 4.4}, "its_peak": {"eV": 70, "Å²": 16.7}, "BEB_rate_coefficient_for_Maxwellian_electrons_m³_per_s": {"kT = 2 eV": {"value": 9.2e-16, "with_the_methods'_highest_and_lowest_ionisation_energies": [9.2e-16, 9.7e-16]}, "kT = 3 eV": {"value": 5.3e-15, "with_the_methods'_highest_and_lowest_ionisation_energies": [5.3e-15, 5.4e-15]}, "kT = 5 eV": {"value": 2.7e-14, "with_the_methods'_highest_and_lowest_ionisation_energies": [2.7e-14, 2.8e-14]}, "kT = 10 eV": {"value": 1.2e-13, "with_the_methods'_highest_and_lowest_ionisation_energies": [1.2e-13, 1.3e-13]}}, "on_G₀W₀'s_levels": {"G₀W₀_levels_[binding_eV,kinetic_eV,electrons,make-up]": [[7.6, 19.5, 1, "83% Bi 6p"], [8.0, 14.9, 1, "90% Bi 6p"], [9.7, 53.3, 1, "66% O 2p, 20% C 2p"], [9.9, 49.5, 1, "53% O 2p, 23% C 2p"], [10.2, 48.4, 2, "50% O 2p, 26% C 2p"], [12.3, 36.3, 4, "55% C 2p, 28% H 1s"], [12.6, 41.2, 2, "36% C 2p, 31% O 2p"], [13.1, 29.1, 2, "57% C 2p, 42% H 1s"], [13.9, 28.2, 4, "56% C 2p, 33% H 1s"], [15.2, 27.9, 3, "60% C 2p, 22% H 1s"], [15.4, 30.9, 3, "57% C 2p, 22% H 1s"], [16.8, 30.5, 1, "31% Bi 6s, 31% C 2p"], [17.5, 38.0, 1, "30% C 2p, 20% C 2s"], [18.5, 31.1, 1, "34% Bi 6s, 24% O 2p"], [19.2, 20.8, 1, "65% Bi 6s"], [22.3, 35.4, 4, "46% C 2s, 32% H 1s"], [24.6, 42.6, 2, "50% C 2s"], [29.6, 65.0, 2, "59% O 2s"], [279.6, 435.5, 8, "99% C 1s", "DFT's"], [522.2, 793.9, 2, "100% O 1s", "DFT's"]], "BEB_cross_section_Å²": {"8 eV": 0.0684, "10 eV": 0.787, "12 eV": 1.78, "15 eV": 3.88, "20 eV": 8.07, "30 eV": 13.8, "50 eV": 18.1, "70 eV": 18.7, "100 eV": 17.9, "200 eV": 13.9, "500 eV": 8.03, "1000 eV": 4.83}, "its_peak": {"eV": 68, "Å²": 18.7}, "BEB_rate_coefficient_for_Maxwellian_electrons_m³_per_s": {"kT = 2 eV": 1e-15, "kT = 3 eV": 6.1e-15, "kT = 5 eV": 3.2e-14, "kT = 10 eV": 1.4e-13}, "agreement": "Its first level, at 7.63 eV, is 2% above ωB97M-V's vertical ionisation energy without its spin–orbit shift. Its peak is 12% above that on Hartree–Fock's levels, and its rate at kT = 3 eV is 15% above theirs."}, "in_ωB97M-V": {"dipole_moment_D": 1.45, "mean_polarisability_Å³": 15.4}, "atoms_in_ωB97X-D3(BJ)_Å": "Bi 0.000 0.000 0.000; C -2.305 -0.330 -2.614; C -2.357 -1.355 -1.477; C -3.350 -0.913 -0.397; C -2.743 -2.733 -2.021; O -1.056 -1.517 -0.907; H -1.555 -0.632 -3.361; H -3.282 -0.237 -3.114; H -2.027 0.666 -2.229; H -4.374 -0.847 -0.799; H -3.346 -1.631 0.437; H -3.079 0.080 -0.001; H -3.742 -2.709 -2.487; H -2.010 -3.059 -2.775; H -2.751 -3.471 -1.206", "run_times": ["ωB97X-D3(BJ) relaxations of a neutral species, with its vibrations, and its single points in four functionals and with spin–orbit coupling, and its ions at that structure, its Hartree–Fock orbitals and its dipole in small fields, in PySCF (15 atoms): 1,018 s on 8 vCPUs (AMD EPYC).", "ωB97X-D3(BJ) single points of a neutral and its cation, with the neutral's Hartree–Fock orbitals and G0W0 levels, in PySCF (15 atoms): 147 s on 8 vCPUs (AMD EPYC)."]}